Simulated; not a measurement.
{"formula": "Ge(SeO3)2", "space_group": "Pa-3", "property": "refractive index and optical absorption", "method": {"name": "r²SCAN by independent particles, moved to HSE06's gap, without excitons, local fields, phonons or spin–orbit coupling", "program": "dft", "known_error": "In our tests on 54 crystals with direct gaps over 1.2 eV, it missed the refractive index measured below the gap by 3% on average, while Abbe numbers were about a quarter too high, and absorption near the edge was often only half the measured."}, "notes": ["The remaining notes are on the crystal's structure and ground state.", "The gap in r²SCAN is typically 20 to 30% too narrow, by our tests."], "caution": "The crystal's structure or ground state is in some doubt; see the notes after the results.", "structure": {"cell": {"a": 7.799}, "sites": [["Ge", "4a", 0, 0, 0], ["Se", "8c", 0.3297, 0.3297, 0.3297], ["O", "24d", 0.0279, 0.7384, 0.4699]], "relaxed_in": "r²SCAN", "starting_structure": "a calculated one from the Materials Project"}, "values": {"refractive_index_at_long_wavelengths": 1.87, "electronic_permittivity": 3.48, "refractive_index_at_589_nm": 1.9, "abbe_number": 42, "onset_of_direct_absorption_at_1_per_μm_eV": 5.42, "onset_above_band_gap_eV": 0.32, "onset_of_direct_absorption_at_10_per_μm_eV": 6.49, "direct_absorption_at_589_nm_per_μm": 0, "efficiency_of_an_ideal_solar_cell_0.5_μm_thick_by_direct_absorption_percent": 0.0}, "ground_state": {"method": "r²SCAN", "program": "dft", "energy_above_hull_meV_per_atom": 5, "magnetic_order": "none"}, "notes_on_the_results": {"notes": ["Every transition is moved up by 1.19 eV, which makes the least direct gap 5.19 eV, as in HSE06. The band gap in HSE06 is 5.09 eV, and without phonons nothing is absorbed between the two.", "The transition across r²SCAN's least direct gap, at Γ, is forbidden or nearly so: its Kane energy 2|p|²/m is under 0.01 eV. The first transition at that point whose mean Kane energy is 1 eV or more lies 0.17 eV higher.", "Up to 12 eV, the mean ε₂, smoothed, has peaks of 4.6 at 7.1 eV and 6.3 at 8.2 eV.", "The onsets share the error of HSE06's gap. In our tests on crystals other than halides to which it gave 4 to 6 eV, HSE06 missed 14 measured band gaps by 0.4 eV on average, nearly always too narrow, and 28 edges of absorption by as much, either way.", "The remaining notes are on the crystal's structure and ground state.", "The crystal lies 5 meV per atom above another structure of this formula, one from the Materials Project in space group P2_1/c."]}, "run_times": {"this_property": ["HSE06 single point with band energies (36 atoms, 3×3×3 k-mesh, bands at 4 k-points): 64 s on 16 vCPUs (AMD EPYC).", "r²SCAN single point with independent-particle optics, 2 runs (36 atoms, 32 k-points): 25 s (1 k-point for the optics, 61 empty bands) and 9.0 min (104 empty bands) on 4 vCPUs (AMD EPYC).", "Together these used 55 vCPU-minutes."]}}